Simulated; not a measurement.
{"formula": "ThScCBi", "space_group": "P4/nmm", "property": "band gap", "method": {"name": "HSE06, without phonons or spin–orbit coupling, but for the values that name the coupling", "program": "dft", "known_error": "In our tests HSE06 closed several narrow gaps, of up to 0.3 eV, and an optical one of 0.75 eV. A zero can also be false where the real crystal has a lower symmetry."}, "structure": {"origin_choice": 2, "cell": {"a": 4.526, "c": 9.465}, "sites": [["Th", "2c", 0.25, 0.25, 0.3104], ["Sc", "2a", 0.75, 0.25, 0], ["C", "2c", 0.25, 0.25, 0.0714], ["Bi", "2c", 0.25, 0.25, 0.6885]], "relaxed_in": "r²SCAN", "starting_structure": "a calculated one, made by putting other elements into a structure from the Materials Project or the Crystallography Open Database and relaxing it with the learned potential PET-OMat"}, "values": {"band_gap_eV": 0.0, "band_gap_with_spin_orbit_eV": 0.0}, "ground_state": {"method": "r²SCAN", "program": "dft", "energy_above_hull_meV_per_atom": 40, "band_gap_eV": 0.0, "band_gap_with_spin_orbit_eV": 0.0, "magnetic_order": "none"}, "notes_on_the_results": {"notes": ["When HSE06 is made self-consistent with spin–orbit coupling, there is still no gap."]}, "run_times": {"this_property": ["HSE06 single point with band energies (8 atoms, 72 k-points, bands at 5 k-points): 19 s on 16 vCPUs (Intel Xeon).", "r²SCAN+SOC single point with band energies (8 atoms, 150 k-points, with a search for the band edges over many further k-points): 21 s on 16 vCPUs (Intel Xeon).", "HSE06+SOC single point with band energies (8 atoms, 72 k-points, bands at 2 k-points): 2.9 min on 16 vCPUs (Intel Xeon).", "Together these used 56 vCPU-minutes."]}}